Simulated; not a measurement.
{"formula": "GdPtSb", "space_group": "F-43m", "property": "refractive index and optical absorption", "method": {"name": "r²SCAN by independent particles, moved to HSE06's gap, without excitons, local fields, phonons or spin–orbit coupling", "program": "dft", "known_error": "In our test on PbTe, whose gap spin–orbit coupling nearly closes, this method falsely made it a solar cell of 28% efficiency."}, "notes": ["Spin–orbit coupling, which is left out, may change the gap and this spectrum.", "The onsets share the error of HSE06's gap. In our tests on nine compounds of Pd, Pt or Ir without moments, none an oxide, fluoride or chloride, HSE06 missed the measured gap by 0.3 eV on average, either way.", "The remaining notes are on the crystal's structure and ground state.", "The ground state's two gaps alone don't show whether spin–orbit coupling has inverted the bands.", "With spin–orbit coupling a gap in r²SCAN is usually too narrow, unless the bands are inverted, so it needn't be nearer the real one than the gap without.", "r²SCAN can choose the wrong magnetic order, or give one to a crystal that really has none."], "caution": "Some of these results are doubtful; see the notes after them.", "values": {"refractive_index_at_long_wavelengths": 4.04, "electronic_permittivity": 16.3, "refractive_index_at_589_nm": 4.71, "abbe_number": null, "onset_of_direct_absorption_at_1_per_μm_eV": 0.83, "onset_above_band_gap_eV": 0.05, "onset_of_direct_absorption_at_10_per_μm_eV": 1.55, "direct_absorption_at_589_nm_per_μm": 30, "efficiency_of_an_ideal_solar_cell_0.5_μm_thick_by_direct_absorption_percent": 24.1}, "structure": {"cell": {"a": 6.629}, "sites": [["Gd", "4a", 0, 0, 0], ["Pt", "4c", 0.25, 0.25, 0.25], ["Sb", "4b", 0.5, 0.5, 0.5]], "relaxed_in": "r²SCAN", "starting_structure": "a calculated one from the Materials Project"}, "ground_state": {"method": "r²SCAN", "program": "dft", "energy_above_hull_meV_per_atom": 0, "magnetic_order": "antiferromagnetic"}, "notes_on_the_results": {"notes": ["Spin–orbit coupling takes much of r²SCAN's gap, so this spectrum, which lacks it, may be far from the real one.", "Every transition is moved up by 0.40 eV, which makes the least direct gap 0.78 eV, as in HSE06. That is also its band gap.", "The transition across r²SCAN's least direct gap is allowed: its Kane energy 2|p|²/m is 8.82 eV, as a mean over polarisations. That is summed over the 3 transitions within about 0.03 eV of the lowest.", "The polarisations' onsets lie close together: their spread, from where one reaches 1 per μm to where all do, is 0.03 eV.", "Up to 8 eV, the mean ε₂, smoothed, has peaks of 22 at 2.8 eV and 15 at 5.1 eV.", "Light of 589 nm lies above the direct gap, so the index there is the real part of a complex one, which we haven't tested and which can change fast with the wavelength. The mean index doesn't rise from 656 nm to 486, where it is 4.74 and 4.60, so it has no Abbe number.", "Sunlight (AM1.5G) offers 55.9 mA/cm² above the band gap of 0.78 eV, of which a film 500 nm thick on a mirror, with no reflection at its front, absorbs 52.9. With only the radiative loss of a perfect absorber with that gap, a film's efficiency would be 24.1%. That is as uncertain as the absorption near the edge.", "The shift exceeds the gap that it corrects, so the strength of the absorption near the edge is uncertain. Where that absorption is strong, the index is uncertain too, even at long wavelengths. In a magnet one shift for all transitions is crude, and those within an ion's own shell, which colour many such crystals, are missing. Its magnetic order, with its orbitals, has less symmetry than the given structure, and so adds to any difference between polarisations. Domains, or warmth, would average that part out. r²SCAN misplaces the f levels of Gd, so the transitions from or to them are unreliable.", "The order of its spins splits polarisations that the given structure makes alike, so the spread of the onsets is unsure, and the birefringence may owe something to that order.", "The remaining notes are on the crystal's structure and ground state.", "Learned potentials relaxed some other structures of this formula and put them higher, and DFT didn't calculate them, so one may still be lower.", "Without spin–orbit coupling, a narrow gap in r²SCAN of a compound of Sb, Te, Hg or Tl can be too wide as well as too narrow."]}, "run_times": {"this_property": ["HSE06 single point with band energies (6 atoms, 49 k-points, bands at 2 k-points, spin-polarised): 26 s on 16 vCPUs (AMD EPYC).", "PBEsol+U single point, 2 runs (6 atoms, 25 k-points, spin-polarised): 4 to 5 s each on 4 vCPUs (AMD EPYC).", "PBEsol+U search for the lowest filling of the orbitals (6 atoms, 25 k-points, spin-polarised, light settings): 2 s on 4 vCPUs (AMD EPYC).", "HSE06 single point with band energies (6 atoms, 49 k-points, bands at 2 k-points, spin-polarised): 64 s on 16 vCPUs (AMD EPYC).", "r²SCAN single point with independent-particle optics, 2 runs (6 atoms, 256 k-points, spin-polarised): 42 s (1 k-point for the optics, 43 empty bands) and 6.2 min (62 empty bands) on 4 vCPUs (AMD EPYC).", "Together these used 52 vCPU-minutes."]}}